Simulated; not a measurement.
{"formula": "BaYPdS3", "space_group": "Cmcm", "property": "optical response and colour of a metal", "method": {"name": "r²SCAN", "program": "dft", "known_error": "In our tests on 21 metals, its reflectance near 633 nm missed the measured one by 4 percentage points in the median, but by 19 to 28 in copper, TiN and AuAl₂, and in an earlier test by 38 in VN."}, "notes": ["The spectrum is that of independent particles, without local fields or spin–orbit coupling. The free electrons' damping isn't calculated, but taken as 0.1 eV. The transitions between bands are smeared by 0.1 eV, and their lifetimes, which would smooth peaks and dips, are left out.", "A reflectance is a flat surface's at normal incidence, and the colour is that of its mirror reflection in daylight. They and ε are means over polarisations. The film is free-standing and has that mean ε, and the sunlight is AM1.5G. The sphere is far smaller than the wavelength, and a value for a range is a mean over photon energy.", "The lowest plasmon is taken as the first energy at which ε₁ rises through zero with an ε₂ under 2, or under 5 if that zero is sharp. The strongest peak of energy loss can lie far higher."], "structure": {"cell": {"a": 3.982, "b": 13.835, "c": 10.255}, "sites": [["Ba", "4c", 0, 0.2518, 0.25], ["Y", "4a", 0, 0, 0], ["Pd", "4c", 0, 0.5226, 0.25], ["S", "4c", 0, 0.9269, 0.25], ["S", "8f", 0, 0.366, 0.559]], "relaxed_in": "r²SCAN", "starting_structure": "a calculated one from the Open Quantum Materials Database"}, "values": {"unscreened_plasma_energy_of_free_electrons_eV": 1.88, "least_unscreened_plasma_energy_over_polarisations_eV": 1.16, "polarisation_of_plasmon_and_onset": "along a", "lowest_plasmon_eV": 1.3, "interband_onset_eV": null, "width_of_clear_window_above_plasmon_eV": 0.06, "reflectance_percent": {"450 nm": 21, "550 nm": 20, "633 nm": 18, "650 nm": 18}, "permittivity_at_633_nm": {"ε1": 5.3, "ε2": 1.3}, "interband_ε2": {"0.5 eV": 11, "0.75 eV": 10, "1 eV": 1.3, "1.25 eV": 1.3, "1.5 eV": 1.7, "2 eV": 1.3, "3 eV": 1.5, "5 eV": 6.0}, "colour_CIELAB": {"L*": 51, "a*": -3, "b*": -3, "C*": 4}, "sunlight_absorbed_by_an_opaque_piece_percent": 75, "daylight_through_a_10_nm_film_percent": 79, "width_of_hyperbolic_range_eV": 0.5, "absorption_of_a_small_sphere_in_water_um2_per_um3": {"400 to 700 nm": 4.4, "700 to 1350 nm": 9.3}, "mean_interband_ε2_from_800_to_2500_nm": 4.9}, "ground_state": {"method": "r²SCAN", "program": "dft", "energy_above_hull_meV_per_atom": 90, "magnetic_order": "none"}, "notes_on_the_results": {"notes": ["The free electrons' plasma energy is 1.88 eV (2.7 along a, 1.2 along b and 1.4 along c). The plasmon is given for light polarised along a, where the crystal conducts best. With the transitions between bands, the lowest plasmon lies at 1.30 eV, where that polarisation's ε₁ rises through zero and ε₂, with the free electrons' part, is 1.1. By axis, the lowest plasmons are: 1.30 eV along a, none under 8 eV (a zero at 0.59 eV is too damped) along b and 0.99 eV (a zero at 0.48 eV is too damped) along c.", "Up to 8 eV, the mean ε₂ of the transitions between bands has local peaks of 1.8 at 1.5 eV, 2.0 at 2.4 eV and 9.5 at 3.6 eV. For light polarised along a, the ε₂ of the transitions between bands is already over 1 at 0.3 eV, the lowest energy that is looked at, so no onset is given. But it falls under 1 higher up. Counting only energies below 5 eV, it stays there longest from 2.75 eV, and that stretch ends at 3.02 eV. It stays under 1 from the plasmon up to 1.36 eV, which is a clear window of 0.06 eV, less than the transitions are smeared by.", "At 633 nm, depending on the polarisation, it reflects 15% along a, 22% along b and 17% along c, a contrast of 7 points.", "Between 0.5 and 5 eV, a small sphere of it in water absorbs with its most prominent peak at 1.16 eV, where its cross-section for each volume is 46 μm² per μm³ and ε is −3.6 + 0.95i for the polarisation that absorbs most. The sphere's plasmon needs ε₁ near −3.5 and a small ε₂.", "From 0.75 eV to 1.25 eV the crystal is hyperbolic: ε₁ is negative for one polarisation and positive for another, and in both larger in size than ε₂. The loss matters least at 1.12 eV, where ε is −4.9 + 1.2i along a, 5.5 + 0.18i along b and 2.7 + 2.2i along c. Its lower end is set by the positive ε₁, and just beyond it ε is 1.6 + 1.7i along b. Its upper end is set by the negative ε₁, and just beyond it ε is −0.86 + 0.97i along a."]}, "run_times": {"this_property": ["r²SCAN single point with independent-particle optics (12 atoms, 288 k-points, 144-point k-mesh for the optics, 167 bands, k·p interpolation between the k-points): 2.2 min on 4 vCPUs (AMD EPYC)."]}}